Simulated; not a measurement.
{"formula": "RbCdAsCl6", "space_group": "P312", "property": "refractive index and optical absorption", "method": {"name": "r²SCAN+rVV10 by independent particles, moved to HSE06's gap, without excitons, local fields, phonons or spin–orbit coupling", "program": "dft", "known_error": "In our tests on 54 crystals with direct gaps over 1.2 eV, it missed the refractive index measured below the gap by 3% on average, while Abbe numbers were about a quarter too high, and absorption near the edge was often only half the measured."}, "notes": ["The onsets rest on HSE06's gap, which is too narrow in such halides, and leave out excitons, which lower a real edge and so take back part of that error. In our tests on five, that gap lay from 1.5 eV under the measured edge of absorption to 0.3 above it.", "Coordinates of k are in the reciprocal axes of the conventional cell.", "The remaining notes are on the crystal's structure and ground state.", "The gap of a halide in r²SCAN+rVV10 is typically 25 to 35% too narrow, by our tests."], "caution": "Some of these results are doubtful; see the notes after them.", "structure": {"cell": {"a": 6.648, "c": 7.124}, "sites": [["Rb", "1a", 0, 0, 0], ["Cd", "1d", "1/3", "2/3", 0.5], ["As", "1f", "2/3", "1/3", 0.5], ["Cl", "6l", 0.3769, 0.0134, 0.2938]], "relaxed_in": "r²SCAN+rVV10", "starting_structure": "a calculated one from the Alexandria database"}, "values": {"refractive_index_at_long_wavelengths": 1.88, "electronic_permittivity": 3.53, "refractive_index_at_589_nm": 1.94, "refractive_index_at_589_nm_by_polarisation": {"across c": 1.95, "along c": 1.93}, "birefringence_at_long_wavelengths": 0.019, "birefringence_at_589_nm": 0.024, "abbe_number": 19, "onset_of_direct_absorption_at_1_per_μm_eV": 4.5, "onset_above_band_gap_eV": 0.03, "onset_of_direct_absorption_at_10_per_μm_eV": 4.56, "direct_absorption_at_589_nm_per_μm": 0, "efficiency_of_an_ideal_solar_cell_0.5_μm_thick_by_direct_absorption_percent": 0.0}, "ground_state": {"method": "r²SCAN+rVV10", "program": "dft", "energy_above_hull_meV_per_atom": 69, "magnetic_order": "none"}, "notes_on_the_results": {"notes": ["Every transition is moved up by 0.67 eV, which makes the least direct gap 4.50 eV, as in HSE06. The band gap in HSE06 is 4.47 eV, and without phonons nothing is absorbed between the two.", "The transition across r²SCAN+rVV10's least direct gap, at a point near k = (0.67, −0.33, 0.22), is allowed: its Kane energy 2|p|²/m is 1.10 eV, as a mean over polarisations (1.6 across c and 0.00 along c).", "The polarisations' onsets lie close together: their spread, from where one reaches 1 per μm to where all do, is 0.05 eV.", "Up to 12 eV, the mean ε₂, smoothed by 0.1 eV, has peaks of 8.5 at 4.9 eV, 8.8 at 6.6 eV, 1.6 at 8.3 eV and 3.2 at 9.8 eV.", "Spin–orbit coupling, which is left out, narrows the band gap by 0.10 eV, and may move the onsets by as much."]}, "run_times": {"this_property": ["HSE06 single point with band energies (9 atoms, 3×3×3 k-mesh, bands at 5 k-points): 10 s on 16 vCPUs (AMD EPYC).", "r²SCAN+rVV10 single point with independent-particle optics (9 atoms, 81 k-points, 92 bands, k·p interpolation between the k-points): 56 s on 4 vCPUs (Intel Xeon).", "r²SCAN+rVV10 single point with independent-particle optics (9 atoms, 81 k-points, 1 k-point for the optics, 24 empty bands): 40 s on 4 vCPUs (Intel Xeon).", "Together these used 9.1 vCPU-minutes."]}}